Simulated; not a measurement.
{"formula": "Cs2Se3", "space_group": "Cmc2_1", "property": "orbital make-up of the electronic states", "method": {"name": "r²SCAN+rVV10, with Löwdin's projections of the states", "program": "our DFT code", "known_error": "In our tests on 61 crystals, our DFT code and VASP agreed within 0.05 eV on a centre and 1 point on a share nine times in ten, but another choice of orbitals often changes a share by 10 to 60% of itself, and typically moves a centre by 0.1 eV, or by 0.3 for an early metal's d and 0.7 for a metal's p."}, "notes": ["Our DFT code projects the states on free atoms' orbitals, made orthogonal by Löwdin's method, and our own script averages over energy, so counts and shares are approximate.", "A shell's centre is the mean energy of the middle 80% of its filled states, over all its element's atoms, and its marks are the means around their 10% and 90% points. Its count includes its share of the bonds, so a formally empty shell has one too.", "Energies are from the valence-band top, and states are counted down to −17 eV. A shell may have gaps between its marks, so its centre is a mean and needn't be a level. Weight in a distant band can pull a mark far out, and the centre too.", "The shares of the highest filled and the lowest empty state are means over any states that are degenerate with them. Those within 0.3 eV can differ, since a flatter band nearby can outweigh that state.", "The rest of the states lies in shells that aren't named, such as most elements' outer s, or in no orbital, as between the atoms. Most metals' empty p shells aren't projected on, so their neighbours' counts and shares take in part of that weight.", "The empty d shell of Cs isn't projected on, so the other atoms' shares take in part of that weight.", "These states are calculated without spin–orbit coupling, which would split Cs 5p and Se 4p."], "caution": "The crystal's structure or ground state is in some doubt; see the notes after the results.", "values": {"filled_shells": {"Cs 5p": {"electrons_per_atom": 6.0, "centre_eV": -8.32, "lower_mark_eV": -8.7, "upper_mark_eV": -8.0}, "Se 4p": {"electrons_per_atom": 4.6, "centre_eV": -2.15, "lower_mark_eV": -5.5, "upper_mark_eV": -0.3}}, "shares_within_0.3_eV_of_the_valence_band_top_percent": {"Se 4p": 94, "the rest": 6}, "shares_within_0.3_eV_of_the_conduction_band_bottom_percent": {"Se 4p": 78, "the rest": 22}, "shares_of_the_highest_filled_state_percent": {"Se 4p": 96, "the rest": 4}, "shares_of_the_lowest_empty_state_percent": {"Se 4p": 74, "the rest": 26}}, "structure": {"cell": {"a": 7.907, "b": 11.497, "c": 8.147}, "sites": [["Cs", "4a", 0, 0.076, 0], ["Cs", "4a", 0, 0.4052, 0.2213], ["Se", "4a", 0, 0.2877, 0.6777], ["Se", "8b", 0.2375, 0.3328, 0.8463]], "relaxed_in": "r²SCAN+rVV10", "starting_structure": "a measured one from the Crystallography Open Database"}, "ground_state": {"method": "r²SCAN+rVV10", "program": "our DFT code", "energy_above_hull_meV_per_atom": 0, "magnetic_order": "none"}, "notes_on_the_results": {"notes": ["The highest energy at which Cs 5p holds most of the states is −7.97 eV, and the next band begins 3.40 eV above that.", "The remaining notes are on the crystal's structure and ground state.", "At its size, the gap in r²SCAN+rVV10 is typically 20 to 40% too narrow, by our tests, and can be under half the real one."]}, "run_times": {"this_property": ["Our DFT code, r²SCAN+rVV10 single point with density of states (10 atoms, 48 k-points, 567-point k-mesh for the density of states): 37 s on 16 vCPUs (AMD EPYC)."]}}